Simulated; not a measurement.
{"formula": "Cs2Cu2ThSe4", "space_group": "C2/m", "property": "orbital make-up of the electronic states", "method": {"name": "r²SCAN+rVV10, with Löwdin's projections of the states", "program": "our DFT code", "known_error": "In our tests on 61 crystals, our DFT code and VASP agreed within 0.05 eV on a centre and 1 point on a share nine times in ten, but another choice of orbitals often changes a share by 10 to 60% of itself, and typically moves a centre by 0.1 eV, or by 0.3 for an early metal's d and 0.7 for a metal's p."}, "notes": ["Our DFT code projects the states on free atoms' orbitals, made orthogonal by Löwdin's method, and our own script averages over energy, so counts and shares are approximate.", "A shell's centre is the mean energy of the middle 80% of its filled states, over all its element's atoms, and its marks are the means around their 10% and 90% points. Its count includes its share of the bonds, so a formally empty shell has one too.", "Energies are from the valence-band top, and states are counted down to −12 eV, or −17 for Cs 5p, Th 6d and Se 4p. A shell may have gaps between its marks, so its centre is a mean and needn't be a level. Weight in a distant band can pull a mark far out, and the centre too.", "The shares of the highest filled and the lowest empty state are means over any states that are degenerate with them. Those within 0.3 eV can differ, since a flatter band nearby can outweigh that state.", "In reality the 5f states of Th are much changed by spin–orbit coupling and by correlation, which are left out, so their figures are only a rough guide.", "The rest of the states lies in shells that aren't named, such as most elements' outer s, or in no orbital, as between the atoms. Most metals' empty p shells aren't projected on, so their neighbours' counts and shares take in part of that weight.", "The empty d shell of Cs isn't projected on, so the other atoms' shares take in part of that weight.", "The d shell of Th is wide enough to take in part of the neighbours' states, so its weight in the filled states can be too high.", "The f shell of Th is empty in the free atom, so its count is mixed in from other states, and its weight in the filled states depends much on the projection.", "r²SCAN puts the empty f levels of Th too low, so their share of the lowest empty states can be too high.", "These states are calculated without spin–orbit coupling, which would split Cs 5p, Se 4p, Th 5f and Th 6d.", "The remaining notes are on the crystal's structure and ground state.", "r²SCAN+rVV10 puts Cu's and Ag's filled d levels too high, so such a compound's gap is typically 0.6 to 1.1 eV too narrow, and can close."], "values": {"filled_shells": {"Cs 5p": {"electrons_per_atom": 6.0, "centre_eV": -9.26, "lower_mark_eV": -9.6, "upper_mark_eV": -8.9}, "Cu 3d": {"electrons_per_atom": 9.8, "centre_eV": -1.87, "lower_mark_eV": -3.3, "upper_mark_eV": -0.8}, "Th 6d": {"electrons_per_atom": 2.4, "centre_eV": null, "lower_mark_eV": null, "upper_mark_eV": -1.3}, "Th 5f": {"electrons_per_atom": 0.6, "centre_eV": -1.84, "lower_mark_eV": -3.7, "upper_mark_eV": -0.6}, "Se 4p": {"electrons_per_atom": 4.8, "centre_eV": -2.98, "lower_mark_eV": -4.5, "upper_mark_eV": -0.9}}, "shares_within_0.3_eV_of_the_valence_band_top_percent": {"Cu 3d": 47, "Se 4p": 44, "Th 5f": 3, "Th 6d": 3, "the rest": 3}, "shares_within_0.3_eV_of_the_conduction_band_bottom_percent": {"Th 6d": 67, "Se 4p": 10, "Th 5f": 5, "Cu 3d": 2, "the rest": 16}, "shares_of_the_highest_filled_state_percent": {"Se 4p": 49, "Cu 3d": 45, "Th 5f": 5, "the rest": 2}, "shares_of_the_lowest_empty_state_percent": {"Th 6d": 72, "Se 4p": 8, "Cu 3d": 1, "the rest": 19}}, "structure": {"cell": {"a": 15.228, "b": 4.202, "c": 8.364, "beta": 108.24}, "sites": [["Cs", "4i", 0.1411, 0, 0.5622], ["Cu", "4i", 0.3236, 0, 0.0156], ["Th", "2a", 0, 0, 0], ["Se", "4i", 0.1985, 0, 0.1548], ["Se", "4i", 0.4779, 0, 0.2285]], "relaxed_in": "r²SCAN+rVV10", "starting_structure": "a calculated one from the Alexandria database"}, "ground_state": {"method": "r²SCAN+rVV10", "program": "our DFT code", "energy_above_hull_meV_per_atom": 0, "magnetic_order": "none"}, "notes_on_the_results": {"notes": ["Part of Th 6d lies far down, among the s bands, which pull its lower mark down to −12.3 eV, and can pull its centre too, which comes out at −4.12 eV, so neither is given as a value.", "The highest energy at which Cs 5p holds most of the states is −8.86 eV, and the next band begins 3.60 eV above that."]}, "run_times": {"this_property": ["Our DFT code, r²SCAN+rVV10 single point with density of states (9 atoms, 144 k-points, 1,372-point k-mesh for the density of states): 48 s on 16 vCPUs (Intel Xeon)."]}}